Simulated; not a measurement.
{"material": "amorphous SiO₂/largely crystalline HfO₂ with an oxide layer of 75% Lu and 25% Ho", "family": "dipole layers between amorphous silica and largely crystalline hafnia", "design": {"dopant": "Ho", "codopant": "Lu", "share": 75}, "added_cations_1e14_per_cm2": {"Ho": 1.81, "Lu": 5.44}, "method": "Learned potentials made this structure. NEP89 quenched the two films, and PET-MAD relaxed them, and then, with every mass set to 25 u, melted the middle of the stack at 5000 K, held it at 3200 K for 4.5 ps, cooled it to 1400 K in 9 ps and then to 100 K, and relaxed it. r²SCAN in our DFT code at 500 eV (PAW, Γ point, dipole correction) then relaxed it for up to 12 steps, towards 0.12 eV/Å. Atoms tagged 0 stayed where the potentials put them, and those tagged 2 moved as one body. The undoped stacks' and crystalline oxides' values were calculated beforehand in our DFT code, with the same PAW files. A threshold shift is the vacuum step of a blank, which is the same stack with a layer of HfO₂, less this stack's. The learned potential is poor for open 4f shells, so it melted Y in place of Ho, and only the DFT relaxation tells the two apart. There Ho is trivalent, with its 4f electrons held in the core, so their levels are left out of the gap.", "check_against_measurements": "This method missed its check: for six elements, differences between mean shifts were 0.32 V off, where 0.25 was allowed and predicting no change gives 0.44. That supports a large change's direction, and not its size. The other quantities are unchecked. No measured shift was compared for Ho. No measured shift was compared for Lu.", "limits": "There is no silicon channel, gate metal or fixed charge, and the layer was put at the interface by hand. The potentials have no explicit long-range electrostatics. PET-MAD's energies favour large dipoles more than r²SCAN's do, so it probably exaggerates differences between layers. The slab's free faces can set its gap. The melt's height is fixed by an assumed volume for each oxide, which the added thickness mostly repeats.", "note": "This is one small glass. Its step scatters from glass to glass by 0.6 to 1.2 V, depending on the layer, so only the mean of many is a prediction. A state's shares are as our DFT code divides it among the atoms, and another division would give other shares.", "caution": "Some of these results are doubtful; see the notes after them.", "zero_of_the_shifts": "The blank only adds HfO₂ to HfO₂, which should shift nothing, yet its vacuum step lies 0.26 ± 0.05 V from that of the stack with no layer, for an unknown cause. So the zero of these shifts is unsure by about that much, and those from the blank were mostly more negative than the measured ones. This layer's mean shift is negative from the blank and positive from the stack with no layer, so the calculation doesn't show which way it moves a threshold.", "threshold_shift_of_all_cells_V": {"mean": -0.136, "standard_error": 0.077, "cells": 128, "mean_from_the_stack_with_no_layer": 0.129}, "r2SCAN": {"vacuum_step_hafnia_less_silica_eV": -1.651, "slab_gap_eV": 3.567, "highest_filled_state_shares": {"Si": 0.02, "O": 0.91, "Hf": 0.02, "Ho": 0.0, "Lu": 0.05}, "lowest_empty_state_shares": {"Si": 0.0, "O": 0.43, "Hf": 0.57, "Ho": 0.0, "Lu": 0.0}, "threshold_shift_V": -0.266, "largest_force_left_eV_per_angstrom": 0.054, "dopants": {"Ho": {"effective_coordination_number": 4.95, "oxygen_bond_angstrom": 2.235, "share_of_its_oxygens_on_Si": 0.27, "share_of_its_oxygens_on_Hf": 0.73}, "Lu": {"effective_coordination_number": 5.54, "oxygen_bond_angstrom": 2.225, "share_of_its_oxygens_on_Si": 0.36, "share_of_its_oxygens_on_Hf": 0.64}}, "Si_O_Si_bridges": 42, "oxygens_on_one_Si": 12, "O_O_bonds": 0}, "structure_from_the_learned_potentials": {"cell_angstrom": [10.5, 10.5, 29.0], "elements": "Si Si O O Si O Si O O O O O Si O O O Si O O O O Si O O Si O O O O O Si O O O O O O Si O O Si O O O Si O O O O O O Si O Si O O O Si O Si Si O Si Si Si Si Si O Si O Si O O O O Hf O Hf O O Hf O O Hf Hf Hf O Hf Hf O Hf O O O O O O O O Hf Hf O O O Hf Hf O Hf O O O O O Hf O O Hf Hf O O O Hf O O O O O Hf O O O Hf Hf O O O O Hf Hf Hf O O O O O O O Ho O Lu Lu Lu Lu O O Ho O O O O Lu O Lu O", "tags": "11101100101010010100111100111001100011101110011100100000011110100000011022212222111112112111122221212221221222112112221111211121112221221121212111111111111111111111", "positions_angstrom": [[10.482, 7.578, 13.29], [9.788, 3.983, 10.982], [9.74, 7.691, 9.882], [8.092, 8.083, 7.719], [0.24, 3.017, 9.013], [0.484, 8.609, 12.099], [3.524, 4.917, 7.744], [3.116, 3.634, 6.8], [1.661, 9.155, 9.904], [4.098, 6.416, 5.252], [4.011, 3.163, 11.344], [0.769, 2.7, 5.823], [0.122, 8.918, 10.539], [2.774, 8.664, 6.222], [2.64, 6.227, 7.385], [7.672, 1.413, 9.677], [5.498, 5.743, 5.885], [0.281, 4.531, 9.758], [1.29, 6.825, 5.297], [4.812, 10.078, 5.816], [4.409, 8.744, 10.385], [4.257, 4.646, 10.657], [10.162, 4.043, 12.537], [3.275, 0.65, 10.59], [6.309, 0.128, 6.011], [5.06, 5.32, 7.391], [6.175, 4.193, 13.781], [3.802, 5.795, 11.633], [3.383, 4.589, 9.292], [6.863, 2.955, 7.454], [2.055, 2.389, 6.78], [5.184, 1.946, 9.282], [5.675, 7.988, 12.498], [10.346, 6.828, 7.638], [1.585, 2.335, 8.338], [8.13, 5.674, 8.732], [9.619, 10.191, 10.41], [8.15, 0.323, 10.819], [5.435, 1.23, 11.982], [6.619, 6.899, 5.829], [8.106, 0.586, 13.932], [9.992, 2.443, 10.37], [6.724, 7.09, 10.341], [3.594, 10.123, 8.252], [2.75, 7.057, 5.992], [8.271, 4.729, 11.068], [5.847, 4.671, 10.186], [7.014, 9.632, 10.77], [6.418, 1.572, 5.251], [9.166, 7.465, 5.397], [8.328, 0.95, 12.335], [3.431, 10.082, 6.645], [10.021, 4.987, 5.886], [7.791, 7.989, 6.111], [2.642, 0.963, 6.281], [6.151, 4.342, 5.277], [6.517, 0.387, 7.596], [9.789, 2.38, 16.047], [9.679, 5.283, 15.003], [3.206, 9.744, 9.78], [4.534, 1.686, 10.761], [9.66, 3.036, 7.807], [7.182, 5.554, 10.068], [9.029, 7.041, 8.558], [10.364, 6.546, 6.027], [6.956, 3.012, 5.821], [6.589, 1.735, 8.481], [8.534, 3.008, 5.424], [9.867, 3.431, 6.232], [6.788, 1.402, 14.536], [5.973, 8.414, 10.984], [7.341, 9.453, 5.558], [5.987, 7.393, 23.742], [8.379, 9.142, 21.735], [3.179, 0.392, 23.69], [6.785, 1.642, 20.088], [5.658, 2.143, 21.931], [9.796, 0.389, 22.22], [5.986, 0.393, 23.743], [3.129, 9.144, 21.733], [8.498, 5.535, 16.659], [1.86, 0.456, 19.883], [10.489, 6.162, 17.326], [0.724, 2.095, 19.482], [0.397, 7.958, 16.533], [7.13, 9.142, 23.32], [10.066, 7.492, 20.158], [3.711, 9.555, 16.191], [4.545, 7.393, 22.216], [0.06, 9.291, 17.973], [3.468, 0.72, 18.679], [9.77, 0.696, 20.064], [0.688, 3.115, 15.691], [5.658, 5.642, 21.93], [3.129, 2.144, 21.733], [0.737, 0.39, 23.746], [3.129, 5.646, 21.734], [7.18, 6.179, 15.154], [8.427, 3.894, 23.694], [8.998, 0.1, 18.274], [1.882, 5.64, 23.321], [5.986, 3.894, 23.744], [0.407, 9.141, 21.933], [1.914, 6.766, 19.181], [7.132, 5.642, 23.321], [1.882, 2.14, 23.321], [3.683, 5.022, 16.805], [7.131, 2.142, 23.321], [0.737, 3.891, 23.749], [3.177, 3.893, 23.689], [8.043, 7.54, 17.417], [8.643, 5.228, 18.811], [8.378, 2.144, 21.736], [5.386, 5.017, 15.505], [6.471, 5.062, 17.371], [3.178, 7.393, 23.692], [9.794, 7.39, 22.221], [4.546, 3.894, 22.216], [7.363, 10.075, 19.42], [4.962, 0.769, 20.054], [3.27, 9.201, 18.51], [0.112, 5.816, 19.358], [0.406, 5.641, 21.934], [7.671, 10.212, 16.819], [9.343, 1.244, 14.915], [2.821, 0.797, 16.627], [0.406, 2.141, 21.936], [6.582, 1.571, 16.552], [6.077, 3.612, 19.991], [0.051, 3.883, 20.085], [0.738, 7.39, 23.746], [1.883, 9.139, 23.32], [9.794, 3.89, 22.222], [4.558, 6.532, 14.577], [8.428, 7.393, 23.695], [8.428, 0.391, 23.693], [5.24, 8.198, 16.682], [6.757, 5.333, 19.321], [4.546, 0.394, 22.218], [6.62, 8.689, 18.069], [5.657, 9.144, 21.93], [5.203, 0.3, 17.329], [8.378, 5.645, 21.736], [2.436, 2.579, 18.543], [5.088, 2.822, 15.969], [5.689, 7.102, 19.248], [9.108, 6.907, 12.839], [3.494, 7.408, 12.994], [7.549, 1.924, 18.327], [1.076, 4.518, 14.03], [2.844, 3.021, 16.356], [4.958, 2.535, 13.593], [6.274, 8.182, 14.532], [10.171, 1.705, 17.583], [3.041, 3.529, 14.264], [3.674, 6.85, 17.925], [8.459, 3.312, 16.272], [2.344, 8.014, 16.347], [7.801, 9.54, 14.098], [10.371, 8.371, 14.725], [1.422, 8.841, 19.815], [1.33, 6.602, 13.489], [8.232, 5.138, 13.455], [4.23, 9.329, 14.362]]}, "structure_after_r2SCAN": {"cell_angstrom": [10.5, 10.5, 29.0], "elements": "Si Si O O Si O Si O O O O O Si O O O Si O O O O Si O O Si O O O O O Si O O O O O O Si O O Si O O O Si O O O O O O Si O Si O O O Si O Si Si O Si Si Si Si Si O Si O Si O O O O Hf O Hf O O Hf O O Hf Hf Hf O Hf Hf O Hf O O O O O O O O Hf Hf O O O Hf Hf O Hf O O O O O Hf O O Hf Hf O O O Hf O O O O O Hf O O O Hf Hf O O O O Hf Hf Hf O O O O O O O Ho O Lu Lu Lu Lu O O Ho O O O O Lu O Lu O", "tags": "11101100101010010100111100111001100011101110011100100000011110100000011022212222111112112111122221212221221222112112221111211121112221221121212111111111111111111111", "positions_angstrom": [[10.498, 7.633, 13.186], [9.803, 3.99, 10.948], [9.739, 7.682, 9.878], [8.092, 8.083, 7.719], [0.246, 3.02, 9.002], [0.459, 8.704, 12.033], [3.524, 4.917, 7.744], [3.116, 3.634, 6.8], [1.66, 9.143, 9.842], [4.098, 6.416, 5.252], [4.022, 3.15, 11.318], [0.769, 2.7, 5.823], [0.12, 8.938, 10.465], [2.774, 8.664, 6.222], [2.64, 6.227, 7.385], [7.682, 1.442, 9.653], [5.498, 5.743, 5.885], [0.284, 4.545, 9.726], [1.29, 6.825, 5.297], [4.812, 10.078, 5.816], [4.406, 8.752, 10.376], [4.273, 4.634, 10.636], [10.198, 4.079, 12.496], [3.244, 0.654, 10.566], [6.309, 0.128, 6.011], [5.06, 5.32, 7.391], [6.23, 4.202, 13.691], [3.846, 5.798, 11.603], [3.376, 4.584, 9.288], [6.863, 2.955, 7.454], [2.055, 2.389, 6.78], [5.168, 1.942, 9.248], [5.72, 7.988, 12.446], [10.346, 6.828, 7.638], [1.585, 2.335, 8.338], [8.13, 5.674, 8.732], [9.623, 10.203, 10.264], [8.167, 0.309, 10.736], [5.444, 1.193, 11.91], [6.619, 6.899, 5.829], [8.142, 0.566, 13.821], [10.017, 2.446, 10.366], [6.692, 7.074, 10.287], [3.594, 10.123, 8.252], [2.75, 7.057, 5.992], [8.28, 4.72, 11.042], [5.858, 4.636, 10.161], [7.032, 9.619, 10.686], [6.418, 1.572, 5.251], [9.166, 7.465, 5.397], [8.379, 0.934, 12.239], [3.431, 10.082, 6.645], [10.021, 4.987, 5.886], [7.791, 7.989, 6.111], [2.642, 0.963, 6.281], [6.151, 4.342, 5.277], [6.517, 0.387, 7.596], [9.823, 2.393, 15.896], [9.771, 5.401, 14.94], [3.195, 9.741, 9.767], [4.519, 1.668, 10.718], [9.66, 3.036, 7.807], [7.174, 5.543, 10.048], [9.029, 7.041, 8.558], [10.364, 6.546, 6.027], [6.956, 3.012, 5.821], [6.589, 1.735, 8.481], [8.534, 3.008, 5.424], [9.867, 3.431, 6.232], [6.815, 1.374, 14.404], [5.983, 8.417, 10.929], [7.341, 9.453, 5.558], [6.042, 7.346, 23.546], [8.434, 9.094, 21.539], [3.234, 0.345, 23.494], [6.836, 1.609, 19.899], [5.713, 2.095, 21.736], [9.851, 0.341, 22.025], [6.041, 0.346, 23.547], [3.185, 9.096, 21.537], [8.528, 5.543, 16.578], [1.897, 0.424, 19.731], [10.51, 6.141, 17.238], [0.753, 2.052, 19.319], [0.454, 7.887, 16.371], [7.186, 9.094, 23.124], [10.106, 7.463, 19.978], [3.721, 9.526, 16.058], [4.6, 7.345, 22.02], [0.13, 9.252, 17.779], [3.495, 0.699, 18.528], [9.82, 0.629, 19.87], [0.731, 3.111, 15.542], [5.713, 5.594, 21.734], [3.184, 2.096, 21.538], [0.792, 0.342, 23.55], [3.184, 5.598, 21.538], [7.213, 6.187, 15.071], [8.482, 3.846, 23.499], [9.063, 0.044, 18.07], [1.937, 5.592, 23.125], [6.041, 3.846, 23.548], [0.462, 9.094, 21.737], [1.963, 6.736, 19.026], [7.187, 5.594, 23.125], [1.937, 2.093, 23.125], [3.71, 5.007, 16.706], [7.186, 2.094, 23.125], [0.792, 3.843, 23.553], [3.232, 3.845, 23.493], [8.037, 7.566, 17.355], [8.662, 5.219, 18.701], [8.434, 2.096, 21.54], [5.405, 5.015, 15.404], [6.474, 5.091, 17.278], [3.234, 7.345, 23.496], [9.85, 7.343, 22.025], [4.601, 3.846, 22.021], [7.405, 10.115, 19.267], [5.003, 0.731, 19.877], [3.294, 9.182, 18.34], [0.164, 5.775, 19.23], [0.462, 5.593, 21.738], [7.686, 10.197, 16.67], [9.362, 1.242, 14.798], [2.868, 0.791, 16.479], [0.461, 2.093, 21.74], [6.59, 1.531, 16.414], [6.082, 3.608, 19.846], [0.064, 3.828, 19.916], [0.794, 7.343, 23.55], [1.938, 9.092, 23.124], [9.85, 3.842, 22.026], [4.581, 6.532, 14.496], [8.483, 7.345, 23.499], [8.483, 0.344, 23.497], [5.261, 8.194, 16.563], [6.775, 5.339, 19.223], [4.601, 0.346, 22.022], [6.604, 8.698, 17.981], [5.712, 9.096, 21.734], [5.228, 0.256, 17.196], [8.434, 5.597, 21.54], [2.457, 2.556, 18.401], [5.115, 2.809, 15.857], [5.663, 7.11, 19.15], [9.138, 6.928, 12.742], [3.546, 7.43, 12.928], [7.562, 1.953, 18.145], [1.144, 4.59, 13.946], [2.89, 3.014, 16.236], [5.005, 2.546, 13.493], [6.328, 8.181, 14.463], [10.183, 1.682, 17.413], [3.119, 3.602, 14.172], [3.719, 6.842, 17.788], [8.525, 3.368, 16.1], [2.393, 7.941, 16.197], [7.859, 9.518, 13.982], [10.394, 8.424, 14.617], [1.449, 8.818, 19.626], [1.364, 6.678, 13.365], [8.288, 5.158, 13.4], [4.235, 9.306, 14.232]]}, "notes_on_the_results": {"known_limit": "Where our DFT code holds a lanthanide's 4f shell in the core, it uses pslibrary's PAW files with an added f projector. That projector was set by agreement with VASP, so a repeat in VASP isn't wholly independent. "}, "run_times": ["melt and quench of 2 cells with the learned potential PET-MAD, 64 runs (164 atoms): 2,231 to 6,120 s each on 4 vCPUs (AMD EPYC, Intel Xeon).", "r²SCAN relaxation in our DFT code, 128 runs (164 atoms): 119 to 1,340 s each on 16 vCPUs (AMD EPYC, Intel Xeon).", "HSE06 single point in our DFT code, 4 runs (164 atoms): 562 to 1,025 s each on 16 vCPUs (AMD EPYC, Intel Xeon)."]}